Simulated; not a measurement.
{"formula": "Ca2Cu3O5", "space_group": "Immm", "property": "orbital make-up of the electronic states", "method": {"name": "r²SCAN+U (U = 3 eV on Cu), with Löwdin's projections of the states", "program": "our DFT code", "known_error": "In our tests on eleven compounds of Cr to Ni, VASP's U, which acts on other orbitals than our DFT code's, gave the d states 1 to 9 points more of the valence edge, in one made the lowest empty state another band's, and moved the d states' centre up by up to 0.4 eV and the anion's p down by up to 0.6 in the five where those were compared, while another choice of orbitals often changes a share by 10 to 60% of itself."}, "notes": ["Our DFT code projects the states on free atoms' orbitals, made orthogonal by Löwdin's method, and our own script averages over energy, so counts and shares are approximate.", "A shell's centre is the mean energy of the middle 80% of its filled states, over all its element's atoms, and its marks are the means around their 10% and 90% points. Its count includes its share of the bonds, so a formally empty shell has one too.", "What a shell has below the lowest energy that is counted, as in the 2s bands of N, O and F, is left out, so its count can be short.", "Energies are from the valence-band top, and states are counted down to −12 eV. A shell may have gaps between its marks, so its centre is a mean and needn't be a level. Weight in a distant band can pull a mark far out, and the centre too.", "The U lowers the filled states of the shell that it acts on and raises the empty ones, so these figures depend on its size.", "The shares of the highest filled and the lowest empty state are means over any states that are degenerate with them. Those within 0.3 eV can differ, since a flatter band nearby can outweigh that state.", "The rest of the states lies in shells that aren't named, such as most elements' outer s, or in no orbital, as between the atoms. Most metals' empty p shells aren't projected on, so their neighbours' counts and shares take in part of that weight.", "The empty d shell of Ca is projected on for the shares, and not for the counts.", "The d shell of Ca is wide enough to take in part of the neighbours' states, so its weight in the filled states can be too high.", "The remaining notes are on the crystal's structure and ground state.", "In our tests on ten oxides and oxychlorides of divalent Cu, the gap in r²SCAN with a U missed measured ones by 0.4 eV on average, and was from 1.0 too narrow to 0.4 too wide.", "r²SCAN+U can choose the wrong magnetic order, or give one to a crystal that really has none."], "caution": "The crystal's structure or ground state is in some doubt; see the notes after the results.", "values": {"filled_shells": {"Cu 3d": {"electrons_per_atom": 9.2, "centre_eV": -3.86, "lower_mark_eV": -5.7, "upper_mark_eV": -1.6}, "O 2p": {"electrons_per_atom": 5.3, "centre_eV": -2.79, "lower_mark_eV": -5.7, "upper_mark_eV": -0.8}}, "shares_within_0.3_eV_of_the_valence_band_top_percent": {"O 2p": 68, "Cu 3d": 26, "Ca 3d": 1, "the rest": 5}, "shares_within_0.3_eV_of_the_conduction_band_bottom_percent": {"Cu 3d": 64, "O 2p": 23, "Ca 3d": 1, "the rest": 12}, "shares_of_the_highest_filled_state_percent": {"O 2p": 70, "Cu 3d": 26, "the rest": 4}, "shares_of_the_lowest_empty_state_percent": {"Cu 3d": 65, "O 2p": 20, "Ca 3d": 1, "the rest": 14}}, "structure": {"cell": {"a": 3.151, "b": 3.86, "c": 18.509}, "sites": [["Ca", "4i", 0, 0, 0.3966], ["Cu", "2a", 0, 0, 0], ["Cu", "4i", 0, 0, 0.2094], ["O", "2d", 0.5, 0, 0.5], ["O", "4i", 0, 0, 0.1035], ["O", "4j", 0.5, 0, 0.2902]], "relaxed_in": "r²SCAN+U (U = 3 eV on Cu)", "starting_structure": "a calculated one from the Open Quantum Materials Database"}, "ground_state": {"method": "r²SCAN+U", "program": "our DFT code", "energy_above_hull_meV_per_atom": 52, "magnetic_order": "antiferromagnetic"}, "notes_on_the_results": {"notes": ["The remaining notes are on the crystal's structure and ground state.", "Another structure of this formula, one built by analogy in space group Cmmm, lies 22 meV per atom below the crystal.", "The electrons with a U may settle in several states, and this is the lowest that a search found in this cell."]}, "run_times": {"this_property": ["Our DFT code, r²SCAN+U single point with density of states, 2 runs (20 atoms, 180 k-points, 12×12×12 k-mesh for the density of states, spin-polarised): 98 s to 7.9 min each on 16 vCPUs (AMD EPYC).", "Of these, the runs added for the analysis of the shells (methods run: r²SCAN+U) used 2.1 vCPU-hours.", "Of these, the runs added for the analysis of the band edges (methods run: r²SCAN+U) used 26 vCPU-minutes.", "A calculation may also rest on runs that weren't added for it."]}}